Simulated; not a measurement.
{"formula": "Cu2MgTiS4", "space_group": "I-42m", "property": "point defect", "of": {"defect": "Zn on Cu's site"}, "method": {"name": "HSE06 supercell at one k-point, with the atoms held where r²SCAN left them after a search in PBEsol, and corrected for its size", "program": "VASP 6.6.1, with our DFT code for the band gap and the permittivities, and pydefect 0.10.1 for the correction"}, "notes": ["Charges from +1 to −1 were calculated, in a supercell of 48 atoms whose images lie 10.1 Å apart. There, at one mean-value k-point, away from Γ, VASP relaxed nine defect structures with PBEsol, and then, with r²SCAN, the best at each charge that the defect held. A relaxation stops, often at its first step in the second functional, once it is predicted to gain under 4 meV more in the first or 8 meV in the second, and that gain is counted. One that runs out of steps may have up to 50 meV left. The size correction (after Kumagai and Oba) uses a static permittivity of 11.0 to 13.0 by axis.", "Only the nearest neighbours are listed, so longer bonds may be left out.", "The remaining notes are on the crystal's structure and ground state.", "r²SCAN puts Cu's and Ag's filled d levels too high, so such a compound's gap is typically 0.6 to 1.1 eV too narrow, and can close."], "caution": "Some of these results are doubtful; see the notes after them.", "values": {"host_band_gap_eV": 1.95, "stable_charges": [1, 0], "further_charges_may_be_stable": true, "transition_levels": [{"charges": "+1/0", "above_valence_band_eV": 1.39, "below_conduction_band_eV": 0.56}]}, "structure": {"cell": {"a": 5.466, "c": 10.481}, "sites": [["Cu", "4d", 0, 0.5, 0.25], ["Mg", "2a", 0, 0, 0], ["Ti", "2b", 0, 0, 0.5], ["S", "8i", 0.2373, 0.2373, 0.3694]], "relaxed_in": "r²SCAN", "starting_structure": "a calculated one from the Alexandria database"}, "ground_state": {"method": "r²SCAN", "program": "our DFT code", "energy_above_hull_meV_per_atom": 45, "magnetic_order": "none"}, "notes_on_the_results": {"notes": ["VASP then ran HSE06 on two of the defect's structures and on the perfect cell, with the atoms held. Those are the states that were stable in r²SCAN or might become so, and the hybrid hasn't tested any other charge. The valence-band top is the perfect cell's highest level, moved by r²SCAN's step from its k-point to the true top, and the gap of 1.9 eV is HSE06's by our DFT code.", "As the Fermi level rises through the gap, the defect's charge goes from +1 to 0. (+1/0) lies 1.39 eV above the valence-band top and 0.56 eV below the conduction-band bottom. No negative state was found to be stable in the gap.", "Counting from the valence-band top, the study from r²SCAN's energies, in the same gap, has (+1/0) at 1.63 eV.", "At a charge of +1, it has 4 S at 2.34 Å, where Cu had 4 S at 2.30 Å. At a charge of 0, with one unpaired electron and 87% of the atoms' spin on one Ti, it has 4 S at 2.33 Å, where Cu had 4 S at 2.30 Å.", "At a charge of 0, HSE06 leaves a force of 0.9 eV/Å, net of any in the perfect cell, on an atom, so that state might gain up to some tenths of an eV by relaxing.", "At a charge of −1 the extra electrons spread widely from each of the search's usual starting structures that settled in PBEsol, whose conduction band lies too low. So three distorted starting structures were relaxed again at a k-point where that band lies 0.12 eV higher. None gave a settled structure with those electrons localised in the gap. A DX centre isn't ruled out."], "on_the_method": {"known_error": "Twenty donors' levels were 0.13 eV from measured ones on average, but the eight deeper than 0.1 eV were 0.3 off and the worst 1.2."}}, "run_times": {"this_property": ["Our DFT code, r²SCAN single point (8 atoms, 75 k-points): 9 s on 4 vCPUs (Intel Xeon).", "Our DFT code, HSE06 single point with band energies (8 atoms, 5×5×5 k-mesh, bands at 4 k-points): 45 s on 16 vCPUs (AMD EPYC).", "Our DFT code, r²SCAN single point with band energies (8 atoms, 147 k-points, bands at 4 k-points): 10 s on 4 vCPUs (Intel Xeon).", "Our DFT code, r²SCAN DFPT Γ-point phonons, permittivity and Born charges with their ground state (8 atoms, 147 k-points, further k-points of its own for the field's response): 55 s on 16 vCPUs (Intel Xeon).", "pydefect, finite-size charge corrections, 14 runs: 2 to 3 s each on 4 vCPUs, summing to 33 s.", "Its runs, timed or not, include those on the perfect crystal, and the semilocal search for the defect's structures."]}}